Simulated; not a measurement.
{"formula": "Li4SnS4", "space_group": "Pnma", "property": "elastic stiffness", "method": {"name": "r²SCAN, from the stresses under strains of about 1% with the atoms relaxed, at 0 K", "program": "dft", "known_error": "In our tests of r²SCAN on semiconductors and insulators without moments, the bulk modulus was typically 6% from the measured one (167 crystals), and the shear modulus 4%, mostly too high (57)."}, "notes": ["The constants are the independent ones, in Voigt's notation, with x along a and y in the plane of a and b.", "The first three moduli are a polycrystal's, as Hill's means of Reuss's and Voigt's bounds, and they give the sound speeds and the Debye temperature. The hydrostatic bulk modulus is a single crystal's, in the limit of zero pressure. The minimum conductivity is Cahill's estimate of what vibrations alone would carry in the same solid fully disordered, at high temperature, and isn't the crystal's.", "An elastically stable crystal can still have unstable vibrations.", "The values leave out spin–orbit coupling.", "The remaining notes are on the crystal's structure and ground state.", "The gap in r²SCAN is typically 20 to 30% too narrow, by our tests."], "caution": "The crystal's structure or ground state is in some doubt; see the notes after the results.", "structure": {"cell": {"a": 14.254, "b": 7.89, "c": 6.349}, "sites": [["Li", "4a", 0, 0, 0], ["Li", "4c", 0.0911, 0.25, 0.3732], ["Li", "8d", 0.1775, 0.5041, 0.822], ["Sn", "4c", 0.4084, 0.25, 0.8578], ["S", "4c", 0.0692, 0.25, 0.7648], ["S", "4c", 0.418, 0.25, 0.2342], ["S", "8d", 0.1603, 0.0003, 0.2135]], "relaxed_in": "r²SCAN", "starting_structure": "a calculated one from the Materials Project"}, "values": {"bulk_modulus_GPa": 33.3, "shear_modulus_GPa": 16.3, "young_modulus_GPa": 42.1, "poisson_ratio": 0.29, "elastically_stable": true, "elastic_constants_GPa": {"C11": 58.2, "C12": 22.7, "C13": 21.5, "C22": 58.0, "C23": 17.8, "C33": 59.3, "C44": 15.6, "C55": 17.1, "C66": 12.1}, "density_g_per_cm3": 2.56, "hydrostatic_bulk_modulus_GPa": 33.3, "bulk_modulus_bounds_GPa": [33.3, 33.3], "shear_modulus_bounds_GPa": [16.1, 16.5], "universal_anisotropy_index": 0.14, "bulk_over_shear_modulus": 2.04, "young_moduli_along_x_y_z_GPa": [45.4, 47.4, 49.6], "linear_compressibilities_along_x_y_z_per_TPa": [9.29, 10.4, 10.4], "longitudinal_sound_speed_km_per_s": 4.64, "transverse_sound_speed_km_per_s": 2.53, "mean_sound_speed_km_per_s": 2.82, "debye_temperature_K": 310, "minimum_lattice_thermal_conductivity_W_per_m_K": 0.74}, "measured": ["Measured: density 2.552 g/cm³ (orthorhombic, X-ray density).", "Measured: density 2.6 g/cm³ (orthorhombic, 100 K, X-ray density)."], "ground_state": {"method": "r²SCAN", "program": "dft", "energy_above_hull_meV_per_atom": 0, "magnetic_order": "none"}, "notes_on_the_results": {"notes": ["The remaining notes are on the crystal's structure and ground state.", "Learned potentials relaxed some other structures of this formula and put them higher, and DFT didn't calculate them, so one may still be lower."]}, "run_times": {"this_property": ["r²SCAN relaxation in a fixed cell for the elastic constants, 7 runs (36 atoms, 24 k-points): from 15 s (3 steps) to 25 s (5 steps) on 16 vCPUs, summing to 2.6 min."]}}